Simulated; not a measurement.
{"material": "Pm-3m PdCu₃(111) on P-3m1 TiTe₂(0001)", "family": "joints between two conductors", "design": {"substrate": "TiTe2", "film": "PdCu3", "fit": 1}, "method": "One abrupt interface between two stoichiometric slabs in vacuum, at 0 K, with the film strained to the substrate. Indices are on the axes of each space group's standard setting. Each crystal was relaxed beforehand in r²SCAN+rVV10 in VASP. The learned potential PET-MAD ranked its faces and endings, and with D3 chose the arrangement, and but for magnetic metals and some other magnets set the film's thinning and inner displacements and each slab's far face, which DFT holds as they are. r²SCAN+rVV10 in our DFT code (PAW, 480 eV, dipole correction) relaxed up to 6 Å on each side of the interface, and the same atoms of each slab alone, for up to three pairs of endings. The values are those of the pair with the highest work of separation less the cost of its two cuts, which is the potential's less what the bare slabs gain in DFT.", "check_against_measurements": {"summary": "The works were compared with published values for 30 pairs. The 6 pairs of solid elements, whose values rest on estimated surface energies, were 0.27 J/m² off (root mean square), but the 24 of a metal on a carbide, nitride or boride, mostly measured as liquid drops and then raised by 28% (the median by which the solid metals' calculated surface energies exceed their liquids' measured surface tensions), were 1.3 J/m² too high on average, and their differences hardly beat predicting none (1.15 against 1.26 J/m²). The work functions of 41 faces, nearly all of elements, were 0.31 eV off, and 0.11 eV too low on average. Works between other compounds, and the distance, are unchecked. About a fifth of the library was added after this comparison: most of its magnets, ordered alloys and semimetals, every crystal of over 24 atoms, and those with Pr, Nd or a noble gas.", "properties": {"work of separation": {"bar": "missed, with an error in a change of 1.18 J/m², against a bar of 0.45 and 1.44 for predicting no change", "least_change_taken_as_resolved": "1.45 J/m²"}, "contact potential": {"bar": "missed, with an error in a change of 0.41 eV, against a bar of 0.30 and 0.82 for predicting no change", "least_change_taken_as_resolved": "0.45 eV"}}}, "warnings": ["Nothing tests how far the two crystals would react in time, or whether this interface could be grown. Other faces, endings or oxygen contents can give very different values."], "substrate": {"formula": "TiTe2", "space_group": "P-3m1", "lattice_lengths_A": [3.782, 3.782, 6.66], "face": "(0001)", "cells_in_the_ending": 1, "outer_planes_before_relaxing": "Te, Ti at 1.7 Å", "on_the_relaxed_bare_face": "each element's outermost atom lies at a depth of 0.0 Å for Te and 1.7 Å for Ti", "bare_work_function_eV": 5.02}, "film": {"formula": "PdCu3", "space_group": "Pm-3m", "lattice_lengths_A": [3.665, 3.665, 3.665], "face": "(111)", "cells_in_the_ending": 1, "outer_planes_before_relaxing": "PdCu₃, PdCu₃ at 2.1 Å", "on_the_relaxed_bare_face": "each element's outermost atom lies at a depth of 0.0 Å for Pd and 0.1 Å for Cu", "note": "The lattice lengths are the unstrained crystal's, and the bare levels the strained film's.", "bare_work_function_eV": 4.98}, "fit": "4 cells of PdCu₃(111) on 7 of TiTe₂(0001), with [01-1] along [5-4-10], in 86.7 Å² and 138 atoms; the film is strained by −3.5% and −3.5% in the plane and +2.4% along its normal", "values": {"work_of_separation_J_per_m2": 1.24, "shortest_distance_across_A": 2.56, "contact_potential_eV": -0.04}, "standard_errors": {}, "definitions": {"work_of_separation_J_per_m2": "The energy to part the interface into two relaxed slabs, with the film still strained.", "shortest_distance_across_A": "The shortest distance between an atom of the substrate and one of the film.", "contact_potential_eV": "The film's work function less the substrate's, on the bare faces that join."}, "search": ["the learned potential PET-MAD, with D3's dispersion, relaxed 32 placings, and has a work of separation of 1.47 J/m² for this one", "TiTe₂ ends, before relaxing and in one cell of its face, in Te, Ti at 1.7 Å", "PdCu₃ ends, before relaxing and in one cell of its face, in PdCu₃, PdCu₃ at 2.1 Å"], "other_endings": [], "bonding": "shortest distance across 2.56 Å (Pd–Te, the film's atom first); contacts within 1.17 times their covalent radii and 0.7 Å of both atoms' shortest: Pd–Te 8.1 per nm² at 2.56–3.04 Å, Cu–Te 13.8 per nm² at 2.64–3.11 Å", "structure": {"cell_A": [[-1.891, 9.827, 0.0], [-7.565, -6.551, 0.0], [0.0, 0.0, 38.4]], "symbols": "Te Ti Te Te Ti Te Te Ti Te Te Ti Te Te Ti Te Te Ti Te Te Ti Te Te Ti Te Te Ti Te Te Ti Te Te Ti Te Te Ti Te Te Ti Te Te Ti Te Pd Cu Cu Cu Pd Cu Cu Cu Pd Cu Cu Cu Pd Cu Cu Cu Pd Cu Cu Cu Pd Cu Cu Cu Pd Cu Cu Cu Pd Cu Cu Cu Pd Cu Cu Cu Pd Cu Cu Cu Pd Cu Cu Cu Pd Cu Cu Cu Pd Cu Cu Cu Pd Cu Cu Cu Pd Cu Cu Cu Pd Cu Cu Cu Pd Cu Cu Cu Pd Cu Cu Cu Pd Cu Cu Cu Pd Cu Cu Cu Pd Cu Cu Cu Pd Cu Cu Cu Pd Cu Cu Cu Pd Cu Cu Cu", "substrate_atoms": 42, "positions_from_the_learned_potential_A": [[-3.79, -2.19, 7.62], [-5.68, -3.29, 9.34], [-5.68, -1.09, 11.04], [-3.78, -2.18, 14.21], [-5.67, -3.27, 15.89], [-5.69, -1.09, 17.65], [-5.68, 1.09, 7.62], [-7.58, -0.01, 9.34], [-7.57, 2.18, 11.04], [-5.67, 1.08, 14.2], [-7.57, -0.01, 15.89], [-7.57, 2.19, 17.51], [-1.9, 1.09, 7.62], [-3.79, -0.01, 9.34], [-3.79, 2.18, 11.04], [-1.91, 1.1, 14.2], [-3.78, 0.0, 15.89], [-3.78, 2.18, 17.63], [-3.79, 4.36, 7.62], [-5.68, 3.26, 9.34], [-5.68, 5.46, 11.04], [-3.78, 4.38, 14.2], [-5.67, 3.28, 15.87], [-5.66, 5.44, 17.63], [-7.57, 4.36, 7.62], [-1.9, 9.81, 9.34], [-7.57, -4.37, 11.04], [-7.56, 4.38, 14.2], [-7.57, -6.54, 15.86], [-7.56, -4.35, 17.6], [-7.57, -2.19, 7.62], [-1.9, 3.26, 9.34], [-1.9, 5.46, 11.04], [-7.56, -2.19, 14.21], [-1.9, 3.27, 15.88], [-1.91, 5.45, 17.63], [-1.9, 7.64, 7.62], [-3.79, 6.54, 9.34], [-1.9, -1.09, 11.04], [-1.9, 7.64, 14.2], [-3.78, 6.55, 15.9], [-1.88, -1.05, 17.62], [-1.67, 3.32, 30.78], [-5.94, 2.49, 30.73], [-3.55, 1.67, 30.73], [-4.03, 4.15, 30.73], [-4.5, 2.77, 28.6], [-7.82, -2.96, 28.61], [-2.61, 4.4, 28.61], [-2.14, 1.96, 28.61], [-2.61, 0.59, 26.48], [-3.09, 3.04, 26.47], [-0.72, 2.22, 26.47], [-4.98, 1.4, 26.47], [-1.67, 3.32, 24.3], [-5.92, 2.5, 24.34], [-3.56, 1.67, 24.32], [-4.03, 4.14, 24.33], [-4.51, 2.78, 22.21], [-7.81, -2.96, 22.16], [-2.62, 4.42, 22.17], [-2.15, 1.94, 22.15], [-2.61, 0.57, 19.94], [-3.08, 3.03, 20.08], [-5.47, 3.88, 20.06], [-4.97, 1.42, 20.07], [-6.4, 4.95, 30.78], [-1.21, 0.86, 30.73], [-8.28, 3.3, 30.73], [-6.86, -4.04, 30.73], [-7.34, -5.42, 28.6], [-4.98, 5.23, 28.61], [-5.45, -3.78, 28.61], [-6.87, 3.6, 28.61], [-7.34, 2.23, 26.48], [-7.82, 4.68, 26.47], [-5.45, 3.86, 26.47], [-2.14, 9.59, 26.47], [-6.39, 4.96, 24.32], [-1.2, 0.86, 24.34], [-8.29, 3.32, 24.35], [-6.87, -4.05, 24.33], [-7.34, -5.42, 22.23], [-4.95, 5.23, 22.17], [-5.46, -3.78, 22.17], [-6.87, 3.59, 22.2], [-7.35, 2.22, 20.07], [-7.82, 4.67, 20.09], [-0.72, 2.22, 20.09], [-2.15, 9.56, 20.11], [-2.61, 8.23, 30.78], [-4.99, -2.42, 30.73], [-4.49, 6.58, 30.73], [-3.08, -0.76, 30.73], [-3.56, -2.14, 28.6], [-8.77, 1.95, 28.61], [-1.66, -0.51, 28.61], [-3.08, 6.87, 28.61], [-3.56, 5.5, 26.48], [-4.03, 7.96, 26.47], [-1.67, 7.14, 26.47], [-5.92, 6.32, 26.47], [-2.62, 8.23, 24.33], [-4.98, -2.42, 24.33], [-4.5, 6.59, 24.33], [-3.09, -0.78, 24.33], [-3.56, -2.14, 22.19], [-8.76, 1.95, 22.22], [-1.69, -0.49, 22.19], [-3.08, 6.86, 22.18], [-3.55, 5.49, 19.95], [-4.02, 7.94, 20.09], [-4.52, -1.04, 20.09], [-5.93, 6.3, 20.1], [-5.45, 0.04, 30.78], [-2.16, 5.77, 30.73], [-7.33, -1.61, 30.73], [-7.81, 0.87, 30.73], [-8.29, -0.5, 28.6], [-4.04, 0.31, 28.61], [-6.39, 1.13, 28.61], [-5.92, -1.32, 28.61], [-6.4, -2.69, 26.48], [-6.87, -0.23, 26.47], [-4.5, -1.05, 26.47], [-1.2, 4.68, 26.47], [-5.45, 0.04, 24.32], [-2.15, 5.77, 24.33], [-7.34, -1.6, 24.34], [-7.82, 0.86, 24.35], [-8.27, -0.51, 22.22], [-4.03, 0.32, 22.17], [-6.39, 1.14, 22.2], [-5.93, -1.35, 22.19], [-6.4, -2.69, 19.95], [-6.84, -0.22, 20.09], [-1.66, 7.13, 20.09], [-1.19, 4.67, 20.08]], "relaxed_positions_A": [[-3.79, -2.19, 7.62], [-5.68, -3.29, 9.34], [-5.68, -1.09, 11.04], [-3.75, -2.18, 14.24], [-5.63, -3.26, 15.9], [-5.67, -1.08, 17.64], [-5.68, 1.09, 7.62], [-7.58, -0.01, 9.34], [-7.57, 2.18, 11.04], [-5.64, 1.08, 14.23], [-7.54, -0.01, 15.87], [-7.53, 2.19, 17.53], [-1.9, 1.09, 7.62], [-3.79, -0.01, 9.34], [-3.79, 2.18, 11.04], [-1.88, 1.09, 14.21], [-3.75, -0.01, 15.9], [-3.72, 2.17, 17.61], [-3.79, 4.36, 7.62], [-5.68, 3.26, 9.34], [-5.68, 5.46, 11.04], [-3.76, 4.38, 14.21], [-5.62, 3.28, 15.86], [-5.61, 5.42, 17.63], [-7.57, 4.36, 7.62], [-1.9, 9.81, 9.34], [-7.57, -4.37, 11.04], [-7.52, 4.39, 14.23], [-7.53, -6.52, 15.86], [-7.53, -4.33, 17.59], [-7.57, -2.19, 7.62], [-1.9, 3.26, 9.34], [-1.9, 5.46, 11.04], [-7.53, -2.19, 14.22], [-1.86, 3.27, 15.84], [-1.87, 5.44, 17.6], [-1.9, 7.64, 7.62], [-3.79, 6.54, 9.34], [-1.9, -1.09, 11.04], [-1.88, 7.65, 14.23], [-3.76, 6.55, 15.9], [-1.82, -1.05, 17.62], [-1.67, 3.34, 30.84], [-5.94, 2.52, 30.8], [-3.55, 1.69, 30.8], [-4.03, 4.17, 30.8], [-4.51, 2.8, 28.67], [-7.83, -2.94, 28.68], [-2.62, 4.43, 28.68], [-2.14, 1.98, 28.68], [-2.62, 0.61, 26.54], [-3.09, 3.07, 26.53], [-0.73, 2.25, 26.53], [-4.98, 1.43, 26.53], [-1.68, 3.33, 24.34], [-5.93, 2.51, 24.39], [-3.57, 1.69, 24.37], [-4.04, 4.15, 24.37], [-4.53, 2.77, 22.24], [-7.82, -2.98, 22.17], [-2.64, 4.4, 22.18], [-2.17, 1.93, 22.18], [-2.65, 0.56, 19.89], [-3.11, 3.02, 20.1], [-5.5, 3.87, 20.11], [-5.01, 1.4, 20.1], [-6.4, 4.98, 30.84], [-1.22, 0.88, 30.8], [-8.28, 3.33, 30.8], [-6.87, -4.01, 30.8], [-7.35, -5.39, 28.67], [-4.99, 5.25, 28.68], [-5.45, -3.76, 28.68], [-6.87, 3.62, 28.68], [-7.35, 2.25, 26.54], [-7.82, 4.71, 26.53], [-5.46, 3.89, 26.53], [-2.15, 9.62, 26.53], [-6.4, 4.97, 24.36], [-1.21, 0.87, 24.38], [-8.29, 3.33, 24.4], [-6.88, -4.04, 24.37], [-7.37, -5.44, 22.26], [-4.97, 5.22, 22.19], [-5.48, -3.79, 22.19], [-6.89, 3.58, 22.25], [-7.38, 2.21, 20.09], [-7.85, 4.66, 20.13], [-0.75, 2.2, 20.11], [-2.18, 9.55, 20.12], [-2.62, 8.25, 30.84], [-5.0, -2.39, 30.8], [-4.5, 6.6, 30.8], [-3.09, -0.74, 30.8], [-3.57, -2.12, 28.67], [-8.77, 1.98, 28.68], [-1.67, -0.48, 28.68], [-3.09, 6.9, 28.68], [-3.56, 5.53, 26.54], [-4.04, 7.98, 26.53], [-1.67, 7.16, 26.53], [-5.93, 6.34, 26.53], [-2.63, 8.24, 24.37], [-4.99, -2.41, 24.37], [-4.51, 6.6, 24.37], [-3.1, -0.77, 24.37], [-3.58, -2.16, 22.23], [-8.78, 1.93, 22.25], [-1.71, -0.5, 22.19], [-3.11, 6.84, 22.2], [-3.58, 5.48, 19.89], [-4.05, 7.94, 20.11], [-4.55, -1.06, 20.11], [-5.95, 6.29, 20.11], [-5.46, 0.07, 30.84], [-2.16, 5.79, 30.8], [-7.34, -1.59, 30.8], [-7.81, 0.9, 30.8], [-8.29, -0.48, 28.67], [-4.04, 0.34, 28.68], [-6.4, 1.15, 28.68], [-5.93, -1.29, 28.68], [-6.4, -2.66, 26.54], [-6.88, -0.21, 26.53], [-4.51, -1.03, 26.53], [-1.2, 4.7, 26.53], [-5.46, 0.05, 24.36], [-2.16, 5.78, 24.38], [-7.35, -1.59, 24.38], [-7.83, 0.87, 24.39], [-8.3, -0.52, 22.25], [-4.04, 0.3, 22.18], [-6.41, 1.12, 22.23], [-5.95, -1.36, 22.2], [-6.42, -2.71, 19.87], [-6.87, -0.24, 20.11], [-1.69, 7.11, 20.12], [-1.23, 4.66, 20.1]], "largest_force_eV_per_A": 0.01}, "run_times": ["structure search with the learned potential PET-MAD and D3 (138 atoms): 150 s on 16 vCPUs (AMD EPYC).", "r²SCAN+rVV10 relaxation of a slab in our DFT code, 3 runs (42 to 138 atoms): 29 to 526 s each on 16 vCPUs (AMD EPYC, Intel Xeon).", "r²SCAN+rVV10 single point of a slab in our DFT code, 3 runs (42 to 138 atoms): 47 to 721 s each on 16 vCPUs (AMD EPYC, Intel Xeon)."]}